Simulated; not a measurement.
{"formula": "Sr4N2S", "space_group": "Cmcm", "property": "Seebeck coefficient against doping and temperature", "of": {"carriers": "electrons"}, "method": {"name": "Boltzmann equation at a constant relaxation time, on r²SCAN's bands with spin–orbit coupling", "program": "The DFT code and BoltzTraP2 26.3.1", "known_error": "In our tests on 18 doped crystals with gaps under 1 eV in r²SCAN, it missed 76 measured coefficients by 24 μV/K in the median, and nine in ten by under 100. Our checks add no k-points between the lines that a note describes, so a value can occasionally be off by several times what they show, above all where many bands cross near an edge, as in a supercell."}, "notes": ["Each mass is that of one parabolic band with as many electrons and the same conductivity or Seebeck coefficient. Those are of the electrons alone, and count the undoped crystal's own among them.", "The values without an axis are for grains of all orientations side by side.", "While one sign of carrier conducts, the coefficient depends on how the relaxation time changes with energy, and not on its length. The second set of values has scattering in proportion to the density of states, which in doped crystals missed measurements by more, nearly always falling short, and sometimes had the wrong sign.", "The highest power factor is sought among the dopings of 10¹⁷ to 10²¹ per cm³ that give the coefficient the carriers' own sign, and leave the Fermi level within 0.5 eV of the gap.", "Doping only moves the Fermi level in the static crystal's bands, which is crude at 10²¹ per cm³. Phonon drag and polarons are left out, and whether the crystal can be so doped or so heated isn't calculated."], "caution": "Some of these results are doubtful; see the notes after them.", "values": {"net_doping_per_cm3": [1e+18, 1e+19, 1e+20, 1e+21], "seebeck_coefficient_microvolt_per_K": {"300 K": [-350, -167, -50, null], "600 K": [-446, -254, -99, null], "900 K": [-452, -312, -143, null]}, "seebeck_coefficient_with_scattering_by_density_of_states_microvolt_per_K": {"300 K": [-298, -119, -15, null], "600 K": [-384, -193, -40, null], "900 K": [-416, -242, -70, null]}, "seebeck_coefficient_by_axis_microvolt_per_K": {"a": {"300 K": [-349, -166, -50, null], "600 K": [-445, -252, -98, null], "900 K": [-416, -311, -144, null]}, "b": {"300 K": [-350, -167, -48, null], "600 K": [-444, -251, -94, null], "900 K": [-455, -306, -134, null]}, "c": {"300 K": [-352, -168, -53, null], "600 K": [-450, -257, -103, null], "900 K": [-482, -318, -148, null]}}, "conductivity_over_relaxation_time_1e18_per_ohm_m_s": {"300 K": [0.079, 0.76, 5.8, null], "600 K": [0.069, 0.67, 5.4, null], "900 K": [0.075, 0.58, 4.8, null]}, "conductivity_over_relaxation_time_by_axis_1e18_per_ohm_m_s": {"a": {"300 K": [0.076, 0.72, 5.4, null], "600 K": [0.065, 0.63, 5.0, null], "900 K": [0.073, 0.54, 4.5, null]}, "b": {"300 K": [0.076, 0.73, 5.5, null], "600 K": [0.066, 0.64, 5.0, null], "900 K": [0.07, 0.54, 4.4, null]}, "c": {"300 K": [0.085, 0.82, 6.6, null], "600 K": [0.075, 0.73, 6.1, null], "900 K": [0.082, 0.65, 5.6, null]}}, "undoped_seebeck_coefficient_microvolt_per_K": {"600 K": -499, "900 K": -390}, "undoped_seebeck_coefficient_with_scattering_by_density_of_states_microvolt_per_K": {"600 K": -722, "900 K": -475}, "undoped_seebeck_coefficient_by_axis_microvolt_per_K": {"a": {"600 K": -250, "900 K": -255}, "b": {"600 K": -586, "900 K": -421}, "c": {"600 K": -709, "900 K": -503}}, "undoped_conductivity_over_relaxation_time_1e18_per_ohm_m_s": {"600 K": 0.0012, "900 K": 0.037}, "undoped_conductivity_over_relaxation_time_by_axis_1e18_per_ohm_m_s": {"a": {"600 K": 0.0013, "900 K": 0.04}, "b": {"600 K": 0.0011, "900 K": 0.034}, "c": {"600 K": 0.0011, "900 K": 0.038}}, "undoped_carriers_of_each_sign_per_cm3": {"600 K": 1.4e+16, "900 K": 5.5e+17}, "fermi_level_above_the_conduction_band_bottom_eV": {"300 K": [-0.04, 0.04, 0.2, null], "600 K": [-0.14, -0.01, 0.18, null], "900 K": [-0.25, -0.08, 0.15, null]}, "conductivity_mass_in_electron_masses": {"300 K": [0.36, 0.37, 0.48, null], "600 K": [0.41, 0.42, 0.52, null], "900 K": [0.48, 0.49, 0.58, null]}, "seebeck_mass_in_electron_masses": {"300 K": [0.33, 0.33, 0.37, null], "600 K": [0.35, 0.35, 0.38, null], "900 K": [0.37, 0.38, 0.41, null]}, "highest_power_factor_over_relaxation_time_1e10_W_per_m_K2_s": {"300 K": 2.2, "600 K": 5.7, "900 K": 9.8}, "doping_at_that_power_factor_per_cm3": {"300 K": 2e+19, "600 K": 4e+19, "900 K": 1e+20}, "seebeck_coefficient_at_that_power_factor_microvolt_per_K": {"300 K": -136, "600 K": -144, "900 K": -143}, "gap_of_these_bands_eV": 0.86}, "structure": {"cell": {"a": 3.93, "b": 12.969, "c": 12.75}, "sites": [["Sr", "4a", 0, 0, 0], ["Sr", "4c", 0, 0.4435, 0.25], ["Sr", "8f", 0, 0.2666, 0.6059], ["N", "8f", 0, 0.3625, 0.0683], ["S", "4c", 0, 0.1082, 0.25]], "relaxed_in": "r²SCAN", "starting_structure": "a calculated one from the Alexandria database"}, "ground_state": {"method": "r²SCAN", "program": "dft", "energy_above_hull_meV_per_atom": 28, "magnetic_order": "none"}, "notes_on_the_results": {"notes": ["The undoped crystal's own electrons and holes change the coefficient by 10 μV/K or more up to 10¹⁸ per cm³ at 900 K, and the second set's often at heavier doping and lower temperature too. Those values hang on the gap, and on giving electrons and holes the same relaxation time. r²SCAN usually makes a gap too narrow. HSE06 gives these bands a gap of 1.32 eV.", "The bands have a gap of 0.86 eV, against a gap of 0.86 eV without spin–orbit coupling.", "The sums count the calculated bands' states within 1.2 eV of the band edges, with BoltzTraP2's limit on the Fermi function's argument (fd._FD_XMAX) set to 60. For the second set, our script finds the mean squared velocity at each energy in bins of 0.005 meV, on up to eight randomly shifted k-meshes.", "BoltzTraP2 interpolated the bands from 294 k-points that symmetry leaves distinct, and misses further points near the edges by about 1 meV. The crystal's lattice planes lie up to 12.7 Å apart, so each k-point near a band edge was put on a line of 12 across the zone, at right angles to those planes. As a check, the sums were repeated with lines of half as many, and with a Fourier series that is smoother from one line to the next, each time with other random shifts. That changes the given tables of Seebeck coefficients and conductivities by 2% or less, with a coefficient's size taken as at least 86 μV/K and at most 500.", "The undoped values hang on the gap, and the coefficient above all on the assumption that electrons and holes have the same relaxation time. At 600 K they hold only for a perfect crystal, since a real one's defects can outnumber so few carriers. At 300 K so few carriers cross the gap that they aren't given.", "A null Seebeck coefficient at one doping is where the Fermi level would lie over 0.5 eV beyond the gap, which wasn't calculated.", "The remaining notes are on the crystal's structure and ground state.", "At its size, the gap in r²SCAN is typically 20 to 40% too narrow, by our tests, and can be under half the real one."]}, "run_times": {"this_property": ["r²SCAN+SOC single point with band energies, 3 runs (14 atoms, 80 k-points): from 13 s (bands at 21 k-points) to 34 s (bands at 84 k-points) on 16 vCPUs (AMD EPYC), summing to 63 s.", "r²SCAN+SOC single point with band energies (14 atoms, 80 k-points, bands at 191 k-points): 2.5 min on 16 vCPUs (Intel Xeon).", "BoltzTraP2, band interpolation and Boltzmann transport, 3 runs (14 atoms, 13 bands): from 9 s (204 irreducible k-points) to 13 s (294 irreducible k-points) on 4 vCPUs (AMD EPYC), summing to 33 s.", "Together these used 59 vCPU-minutes."]}}